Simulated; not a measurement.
{"formula": "Hf4NiIr3", "space_group": "I4/mmm", "property": "orbital make-up of the electronic states", "method": {"name": "r²SCAN, with Löwdin's projections of the states", "program": "our DFT code", "known_error": "In our tests on 61 crystals, our DFT code and VASP agreed within 0.05 eV on a centre and 1 point on a share nine times in ten, but another choice of orbitals often changes a share by 10 to 60% of itself, and typically moves a centre by 0.1 eV, or by 0.3 for an early metal's d and 0.7 for a metal's p."}, "notes": ["Our DFT code projects the states on free atoms' orbitals, made orthogonal by Löwdin's method, and our own script averages over energy, so counts and shares are approximate.", "A shell's centre is the mean energy of the middle 80% of its filled states, over all its element's atoms, and its marks are the means around their 10% and 90% points. Its count includes its share of the bonds, so a formally empty shell has one too.", "Energies are from the Fermi level, and states are counted down to −12 eV, or −17 for Hf 5d. A shell may have gaps between its marks, so its centre is a mean and needn't be a level. Weight in a distant band can pull a mark far out, and the centre too.", "Densities of states are of both spins, and are converged to about 5%, except beside narrow peaks and in dips. Those at the Fermi level are averaged over about 0.1 eV, so beside a steep edge they take in its tail.", "The rest of the states lies in shells that aren't named, such as most elements' outer s, or in no orbital, as between the atoms. Most metals' empty p shells aren't projected on, so their neighbours' counts and shares take in part of that weight.", "These states are calculated without spin–orbit coupling, which would split Hf 5d and Ir 5d."], "caution": "The crystal's structure or ground state is in some doubt; see the notes after the results.", "structure": {"cell": {"a": 4.582, "c": 13.123}, "sites": [["Hf", "8g", 0, 0.5, 0.1229], ["Ni", "2a", 0, 0, 0], ["Ir", "2b", 0, 0, 0.5], ["Ir", "4e", 0, 0, 0.234]], "relaxed_in": "r²SCAN", "starting_structure": "a calculated one from the Alexandria database"}, "values": {"filled_shells": {"Hf 5d": {"electrons_per_atom": 3.0, "centre_eV": -3.41, "lower_mark_eV": -5.5, "upper_mark_eV": -0.7}, "Ni 3d": {"electrons_per_atom": 8.9, "centre_eV": -2.03, "lower_mark_eV": -3.4, "upper_mark_eV": -0.7}, "Ir 5d": {"electrons_per_atom": 7.9, "centre_eV": -3.63, "lower_mark_eV": -5.1, "upper_mark_eV": -1.7}}, "states_at_the_fermi_level_per_eV_per_atom": 0.74, "mean_states_per_eV_per_atom_in_ranges_from_the_fermi_level": {"−1.5 to 0 eV": 0.52, "−0.3 to 0 eV": 0.71, "0 to 0.3 eV": 0.74, "0 to 1.5 eV": 0.86}, "shares_at_the_fermi_level_percent": {"Hf 5d": 44, "Ir 5d": 24, "Ni 3d": 15, "the rest": 17}, "states_at_the_fermi_level_per_eV_per_atom_of_its_element": {"Hf 5d": 0.65, "Ni 3d": 0.88, "Ir 5d": 0.48}}, "ground_state": {"method": "r²SCAN", "program": "our DFT code", "energy_above_hull_meV_per_atom": 75, "magnetic_order": "ferromagnetic", "kind_of_order_is_decided_in_this_method": false}, "notes_on_the_results": {"notes": ["Within 1.5 eV of the Fermi level the density of states, per eV and atom and averaged over about 0.1 eV, is highest (1.20) at +1.10 eV. Within 1.5 eV of the Fermi level it is lowest (0.28) at −1.15 eV.", "The remaining notes are on the crystal's structure and ground state.", "The magnetic order is undecided, since the lowest states are too close to rank with confidence. DFT often gives a metal weak moments that the real one lacks, so this one's may not be real."]}, "run_times": {"this_property": ["Our DFT code, r²SCAN single point with density of states (8 atoms, 8×8×8 k-mesh, 15×15×15 k-mesh for the density of states, spin-polarised): 66 s on 16 vCPUs (Intel Xeon)."]}}